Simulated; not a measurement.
{"formula": "ScAu", "space_group": "Pm-3m", "property": "relaxed structure and ground state", "method": {"name": "B3LYP", "program": "dft", "in_general": "The crystal is relaxed with density functional theory in a plane-wave PAW code, using B3LYP, a hybrid functional that was fitted to molecules, with a fifth of exact exchange, with spin. DFT starts from a learned potential's guess (PET-MAD or PET-OMat) where that lies near the starting structure, and from the starting structure too where the guess goes far. A few collinear magnetic orders are tried wherever a moment survives, and the relaxation keeps the starting symmetry unless such an order lowers it. All this is at 0 K, for perfectly ordered crystals, without zero-point energy, spin–orbit coupling, a Hubbard U or long-range dispersion forces. Here r²SCAN relaxes each crystal first and searches its magnetic orders. B3LYP then relaxes it again on a coarser k-mesh, and its energy is corrected to the usual mesh by the change that r²SCAN shows between the two. In HSE06, where we tested it, that leaves an error of about 2 meV per atom in an insulator, and up to 20 in a metal. Where both functionals give a crystal no moments and a gap of over 0.15 eV, and r²SCAN shows that the coarser mesh displaces its structure, that is corrected in the same way."}, "notes": ["B3LYP began from r²SCAN's result, and ran on a coarser k-mesh. Its energy is corrected to the usual mesh by the change that r²SCAN shows between the two, which in a metal leaves it uncertain by 5 to 20 meV per atom."], "values": {"volume_Å3_per_atom": 20.19, "density_g_per_cm3": 9.95, "formation_energy_eV_per_atom": -0.895, "band_gap_eV": 0.0, "magnetic_order": "none"}, "structure": {"cell": {"a": 3.431}, "sites": [["Sc", "1a", 0, 0, 0], ["Au", "1b", 0.5, 0.5, 0.5]], "relaxed_in": "B3LYP", "starting_structure": "a measured one from the Crystallography Open Database", "before_relaxation": {"space_group": "Pm-3m", "cell": {"a": 3.37}, "sites": [["Sc", "1a", 0, 0, 0], ["Au", "1b", 0.5, 0.5, 0.5]]}}, "measured": ["Measured at an unlisted temperature: a = 3.370 Å (Transactions of the Metallurgical Society of AIME 224, 1082, 1962; COD 1510291). The relaxed volume is 5.5% larger."], "notes_on_the_results": {"notes": ["Relaxed ScAu: space group Pm-3m, 2 atoms in the primitive cell, 20.19 Å³ per atom, 9.95 g/cm³", "Neighbours: Sc has 8 Au at 2.97 Å and 6 Sc at 3.43 Å. Au has 8 Sc at 2.97 Å and 6 Au at 3.43 Å.", "Formation energy: −0.895 eV per atom, from hcp Sc (space group P6_3/mmc, ferromagnetic in the lowest state that our search found in B3LYP, unlike the real metal) and fcc Au (space group Fm-3m).", "Magnetism: no moments. No lower state with moments came from a search in r²SCAN.", "r²SCAN had relaxed the crystal to 19.38 Å³ per atom.", "Band gap (B3LYP): none, so it is a metal."]}, "run_times": {"this_calculation": ["r²SCAN single point, 12 runs: from 1 s (2 atoms, 1,372 k-points, light settings) to 22 s (4 atoms, 1,024 k-points, spin-polarised, light settings) on 4 vCPUs, summing to 59 s.", "r²SCAN relaxation, 2 runs (2 atoms, 4 steps): 6 s (2,916 k-points) and 9 s (5,488 k-points) on 4 vCPUs (AMD EPYC).", "B3LYP relaxation (2 atoms, 1,024 k-points, 5 steps): 82 s on 16 vCPUs (AMD EPYC).", "Together these used 27 vCPU-minutes."]}}